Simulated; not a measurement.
{"formula": "WSe2", "space_group": "P6_3/mmc", "property": "point defect", "of": {"defect": "W on Se's site"}, "method": {"name": "HSE06 supercell at one k-point, with the atoms relaxed from where r²SCAN+rVV10 left them after a search in PBEsol, and corrected for its size, with r²SCAN+rVV10's changes of energy in a larger supercell of 114 atoms", "program": "VASP 6.6.1, with our DFT code for the band gap and the permittivities, and pydefect 0.10.1 for the correction", "known_error": "This sort of defect wasn't checked systematically, but donors' levels deeper than 0.1 eV were 0.3 eV from measured ones on average, and anion vacancies' 0.5 eV; those tests had no larger supercell and no relaxation in the hybrid."}, "notes": ["Charges from +2 to −2 were calculated, in a supercell of 54 atoms whose images lie 9.9 Å apart. There, at one mean-value k-point, away from Γ, VASP relaxed 19 defect structures with PBEsol, and then, with r²SCAN+rVV10, the best at each charge that the defect held. A relaxation stops, often at its first step in the second functional, once it is predicted to gain under 4 meV more in the first or 8 meV in the second, and that gain is counted. One that runs out of steps may have up to 50 meV left. The size correction (after Kumagai and Oba) uses a static permittivity of 6.4 to 14.6 by axis.", "Each charge's spin was chosen in PBEsol, at a k-point that splits degenerate levels, so a higher one may be the true one. An electron that might trap itself beside it wasn't sought. Only the nearest neighbours are listed, so longer bonds may be left out.", "The remaining notes are on the crystal's structure and ground state.", "The gap in r²SCAN+rVV10 is typically 20 to 30% too narrow, by our tests."], "caution": "Some of these results are doubtful; see the notes after them.", "structure": {"cell": {"a": 3.3, "c": 13.149}, "sites": [["W", "2c", "1/3", "2/3", 0.25], ["Se", "4f", "1/3", "2/3", 0.6233]], "relaxed_in": "r²SCAN+rVV10", "starting_structure": "a measured one from the Crystallography Open Database"}, "values": {"host_band_gap_eV": 1.52, "stable_charges": [2, 1, 0, -1], "transition_levels": [{"charges": "+2/+1", "above_valence_band_eV": 0.07, "below_conduction_band_eV": 1.45}, {"charges": "+1/0", "above_valence_band_eV": 0.67, "below_conduction_band_eV": 0.86}, {"charges": "0/-1", "above_valence_band_eV": 1.1, "below_conduction_band_eV": 0.43}], "capture_of_a_carrier": {"charge_before": 1, "captures": "electron", "zero_phonon_line_eV": 0.86, "relaxation_energy_eV": 0.09, "mean_phonon_energy_meV": 19, "huang_rhys_factor": 4.7, "classical_barrier_to_nonradiative_capture_eV": 1.64, "emission_peak_if_radiative_eV": 0.77, "emission_width_at_300_K_eV": 0.16}}, "ground_state": {"method": "r²SCAN+rVV10", "program": "our DFT code", "energy_above_hull_meV_per_atom": 0, "magnetic_order": "none"}, "notes_on_the_results": {"notes": ["VASP then relaxed the perfect cell and five of the defect's structures in HSE06, on the same lattice but without dispersion forces. The perfect cell's atoms moved by up to 0.02 Å, which gained 0.13 eV, and the defect's structures were given the same moves beforehand. The valence-band top is the perfect cell's highest level, moved by r²SCAN's step from its k-point to the true top. The gap of 1.52 eV is HSE06's by our DFT code on r²SCAN's structure, plus the 0.02 eV by which relaxing widened it at the cell's k-point. These values leave out spin–orbit coupling, which narrows the ground state's gap by 0.08 eV.", "With r²SCAN+rVV10, VASP also relaxed the states that are stable or nearly so in a larger supercell, of 114 atoms whose images lie 14.4 Å apart, and corrected them likewise. That changed their energies by −0.07 eV at +2, −0.01 eV at +1, −0.03 eV at 0 and −0.16 eV at −1. HSE06 wasn't run in that cell, and its energies at those charges are given the same changes. A still larger cell might move a level by up to as much again, either way.", "As the Fermi level rises through the gap, the defect's charge goes from +2 to +1, then 0, then −1. (+2/+1) lies 0.07 eV above the valence-band top and 1.45 eV below the conduction-band bottom. (+1/0) lies 0.67 eV above the valence-band top and 0.86 eV below the conduction-band bottom. (0/−1) lies 1.10 eV above the valence-band top and 0.43 eV below the conduction-band bottom.", "Counting from the valence-band top, the study from r²SCAN+rVV10's energies, in HSE06's gap of 1.50 eV on r²SCAN's structure, has (+2/+1) at 0.13 eV; (+1/0) at 0.70 eV; (0/−1) at 1.07 eV. Not all of that study's levels are settled.", "At a charge of 0, with two unpaired electrons and 59% of the atoms' spin on one W, it has 3 W at 2.57 to 2.67 Å, where Se had 3 W at 2.52 Å. At a charge of −1, with one unpaired electron and 58% of the atoms' spin on one W, it has 3 W at 2.39 to 2.80 Å and 2 Se at 2.69 Å, where Se had 3 W at 2.52 Å, and lies 0.8 Å off the site. At a charge of +1, with one unpaired electron and 55% of the atoms' spin on one W, it has 3 W at 2.51 to 2.56 Å, where Se had 3 W at 2.52 Å. At a charge of +2, it has 3 W at 2.46 to 2.49 Å, where Se had 3 W at 2.52 Å.", "The defect's own relaxation in HSE06 gained 0.00 eV at +2, 0.01 eV at +1, 0.06 eV at 0, 0.01 eV at −1 and 0.01 eV at −2.", "At a charge of +1 the defect can capture an electron from the conduction-band bottom, which frees 0.86 eV. The atoms then move, by 2.6 amu^½ Å in mass-weighted distance, and give 0.09 eV to phonons, so the emission peaks at 0.77 eV. By the forces that set off that motion, the phonons' mean energy is 19 meV, and so the Huang–Rhys factor is 4.7. That makes the band 0.10 eV wide at half its height in the cold, and 0.16 eV at 300 K. The two states' parabolas cross 1.6 eV up, which is the classical barrier to capture without light. Any error in HSE06's gap passes into these energies. Stiff modes rule the phonons' mean energy, so the Huang–Rhys factor is a lower bound. In our one test, HSE06 put the emission of C in GaN 0.6 eV too low.", "Where W has a partly filled d or f shell, its levels are less sure, since its starting structures and spins are r²SCAN's, and a hybrid too can misplace such a shell. That near the valence-band top, and at so high a charge, (+2/+1) may not lie in the gap at all, given the error of the correction for the cell's size."]}, "run_times": {"this_property": ["Our DFT code, r²SCAN single point, 2 runs (6 atoms): 4 s (363 k-points) and 6 s (98 k-points) on 4 vCPUs.", "Our DFT code, r²SCAN single point with band energies, 3 runs (6 atoms): from 4 s (98 k-points, bands at 27 k-points) to 15 s (243 k-points, bands at 4 k-points) on 4 vCPUs, summing to 28 s.", "Our DFT code, HSE06 single point with band energies (6 atoms, 128 k-points, bands at 3 k-points): 21 s on 16 vCPUs (AMD EPYC).", "Our DFT code, r²SCAN DFPT Γ-point phonons, permittivity and Born charges with their ground state (6 atoms, 128 k-points, 128-point k-mesh for the density and further k-points of its own for the field's response): 44 s on 4 vCPUs (AMD EPYC 9R45).", "pydefect, finite-size charge corrections, 29 runs: 2 to 4 s each on 4 vCPUs, summing to 68 s.", "Its runs, timed or not, include those on the perfect crystal, and the semilocal search for the defect's structures."]}}